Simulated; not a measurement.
{"formula": "C4H18Cl4CoN8O4", "space_group": "P2_1/c", "property": "effective masses", "method": {"name": "r²SCAN+rVV10 without spin–orbit coupling or phonons, as the bare bands' conductivity masses, averaged over each edge's carriers at 300 K", "program": "The DFT code and BoltzTraP2 26.3.1"}, "notes": ["A carrier's mass is the harmonic mean over directions.", "The distance to the next band is the least at one k-point, among the states within 0.1 eV of the edge.", "The moments are held in their order, which a real crystal may have lost at 300 K. Another order, even of nearly the same energy, can halve or double a heavy mass.", "Values are capped at 50 mₑ. A heavier mass is only rough, and the interpolation's noise can make it far too light.", "The remaining notes are on the crystal's structure and ground state.", "Without a U, the gap in r²SCAN+rVV10 of a compound with moments on an open d shell can be several times too narrow.", "r²SCAN+rVV10 can choose the wrong magnetic order, or give one to a crystal that really has none."], "caution": "Some of these results are doubtful; see the notes after them.", "values": {"electron_mass_mₑ": "over 50", "electron_masses_by_direction_mₑ": {"along a": "over 50", "normal to the ab plane": "over 50", "along b": "over 50"}, "electron_density_of_states_mass_mₑ": 21, "effective_density_of_conduction_states_at_300_K_per_cm3": 2.5e+21, "distance_to_the_next_conduction_band_of_its_spin_eV": 0.0, "hole_mass_mₑ": "over 50", "hole_masses_by_direction_mₑ": {"at 2° from c": "over 50", "at 2° from the normal to the bc plane": "over 50", "along b": "over 50"}, "hole_density_of_states_mass_mₑ": 20, "effective_density_of_valence_states_at_300_K_per_cm3": 2.3e+21, "distance_to_the_next_valence_band_of_its_spin_eV": 0.0}, "structure": {"cell": {"a": 6.23, "b": 11.231, "c": 11.663, "beta": 108.93}, "sites": [["Co", "2a", 0, 0, 0], ["C", "4e", 0.2227, 0.1262, 0.6507], ["C", "4e", 0.2453, 0.5897, 0.1258], ["O", "4e", 0.2072, 0.132, 0.9687], ["O", "4e", 0.2548, 0.1515, 0.5536], ["N", "4e", 0.2008, 0.2057, 0.7304], ["N", "4e", 0.2037, 0.0087, 0.683], ["N", "4e", 0.2327, 0.6938, 0.1764], ["N", "4e", 0.2924, 0.5817, 0.0236], ["H", "4e", 0.1447, 0.5062, 0.2537], ["H", "4e", 0.1835, 0.1801, 0.8108], ["H", "4e", 0.2081, 0.2058, 0.2131], ["H", "4e", 0.2272, 0.6961, 0.2626], ["H", "4e", 0.2123, 0.2132, 1.0045], ["H", "4e", 0.2615, 0.7298, 0.6375], ["H", "4e", 0.2891, 0.5006, 0.9852], ["H", "4e", 0.3198, 0.6574, 0.9831], ["H", "4e", 0.3664, 0.1071, 0.9963], ["Cl", "4e", 0.2214, 0.5037, 0.7139], ["Cl", "4e", 0.2723, 0.6374, 0.4545]], "relaxed_in": "r²SCAN+rVV10", "starting_structure": "a measured one from the Crystallography Open Database"}, "ground_state": {"method": "r²SCAN+rVV10", "program": "dft", "energy_above_hull_meV_per_atom": 44, "magnetic_order": "antiferromagnetic"}, "notes_on_the_results": {"notes": ["Electrons: 5500 mₑ along a, 35000 normal to the ab plane and 72000 along b, with a harmonic mean of 13000. Their density-of-states mass, with all bands and valleys, is 21.2 mₑ. Two bands of one spin meet at the edge, to within 5 meV.", "Holes: 630 mₑ at 2° from c, 5600 at 2° from the normal to the bc plane and 5700 along b, with a harmonic mean of 1500. Their density-of-states mass, with all bands and valleys, is 20.3 mₑ. Two bands of one spin meet at the edge, to within 5 meV.", "The gap of these bands, 1.82 eV, is well under HSE06's, 4.75, but HSE06 can overstate the gaps of such compounds, so either may be the nearer.", "The magnetic cell is twice as large as the crystal's primitive cell. That folds the bands, so the next band can be the same one, brought from another wavevector."], "on_the_method": {"known_error": "We have no test on magnets or on crystals of molecules or on bands as narrow as its electrons' and holes', whose masses depend strongly on the functional, and whose real carriers often hop as small polarons."}}, "run_times": {"this_property": ["r²SCAN+rVV10 single point with band energies, 7 runs (156 atoms, 36 k-points, spin-polarised): from 3.2 min (bands at 1 k-point) to 20 min (bands at 160 k-points) on 16 vCPUs (Intel Xeon), summing to 70 min.", "BoltzTraP2, band interpolation and Boltzmann transport (156 atoms, 12 bands, 14 irreducible k-points): 2 s on 4 vCPUs (Intel Xeon).", "Together these used 19 vCPU-hours."]}}